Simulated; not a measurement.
{"guest": "C", "face": "δ-Ni₂Si(100)", "about": "C on the face and between the atoms under it. That bears on whether it gathers at the face of a growing film of Ni2Si, or is buried in it. The face was cut from the crystal with a = 5.02, b = 3.71, c = 7.04 Å, with Ni outermost.", "coverage": "1 C atom in the cell, or 1.9 on each nm²", "method": "Plane-wave PAW DFT in VASP 6.6.1, with its usual datasets at 450 eV. rev-vdW-DF2 made the structures, from the proposals of the learned potential PET-MAD. RPBE, BEEF-vdW and r²SCAN+rVV10 are single points on those, with all lengths scaled to each one's own lattice. The face is an ideal one, in a small cell with no other defect, and energies are electronic unless they say otherwise. The slab is Ni40Si20, 11.9 Å thick with its lowest 24 atoms held, in a cell of 0.52 nm² by 25.6 Å. Its k-mesh is 3×3 for structures and 4×5 shifted for energies, which are extrapolated from a Gaussian smearing of 0.2 eV, and have a dipole correction. The slab's runs have no spin, and each state was tested for a magnet from one start in rev-vdW-DF2. As the clean slab relaxed, an atom moved by 0.44 Å from the ideal cut. Against rev-vdW-DF2's, lengths are +1.2% in RPBE, +0.7% in BEEF-vdW, -0.9% in r²SCAN+rVV10. A depth is measured from the surface that a ball of radius 4 Å traces as it rolls over the film's nuclei. An atom is on the face where that is negative, shallow down to 2.15 Å, and deep from there to 4.3 Å.", "search": "PET-MAD relaxed 224 starts of the atom, on the face and under it, and found 36 minima that leave the other atoms on their sites. DFT relaxed the lowest few of each zone, and also started in up to three shallow holes where PET-MAD has no minimum. A zone's state is the lowest that ended there. Any structure in which whole planes of the film had slid was set aside, even if lower, since these values are for the unfaulted film. PET-MAD then tried 96 bands between near minima, and 48 pushes of the atom. A top is the highest saddle that DFT converged on the lowest route that was found between two states, and was followed down on both sides. A route may begin at any site on the face whose depth is less than −0.8 Å, since moves along the face are taken to be easier. A lower state or route may exist, and a hop this near the face needn't have the bulk's barrier. Last, as a test, each buried state with a film atom over 0.6 Å off its clean site was shaken at random, by about 0.08 Å an atom, and relaxed again. One such shake can miss an unstable state.", "known_errors": ["Our check against measurements, mostly quoted ones, had only lone atoms in pure metals, with no halogen and only two on a lattice site. It added the interstitials' zero-point energies. For the deepest H's energy against the enthalpy of solution in the bulk, in 14 cases (H), rev-vdW-DF2 was off by a mean 0.11 eV (24% of their mean size), and by 21% in the changes between them, which met our mark. The first figure is 42% in RPBE, 52% in BEEF-vdW and 23% in r²SCAN+rVV10. For the face's state against the deepest, beside the enthalpy of segregation, in 15 cases (C, S, Si and H), rev-vdW-DF2 was off by a mean 0.29 eV (23% of their mean size), and by 56% in the changes between them, which missed our mark. The first figure is 25% in RPBE, 25% in BEEF-vdW and 30% in r²SCAN+rVV10. Those on a lattice site were off by 0.70 eV (50%) and 0.75 eV (79%), against measurements that we had marked beforehand as weak.", "For the barriers against measured ones, most of which are of diffusion in the bulk and were set beside the inner hop's, in 15 cases (C, H, N and O), rev-vdW-DF2 was off by a mean 0.24 eV (18% of their mean size), and by 34% in the changes between them, which missed our mark. The first figure is 17% in RPBE, 19% in BEEF-vdW and 19% in r²SCAN+rVV10.", "In random samples, the differences between a case's states and tops moved by a mean 0.01 eV (1% of their mean size) and at most 0.10 eV, in 174 cases, with two more k-points each way in rev-vdW-DF2. Lone atoms' formation energies then moved by a mean 0.01 eV (1% of their mean size) and at most 0.14 eV, in 171 cases. The Bader charges' grid wasn't tested.", "Our DFT code, a second code with its own datasets, differed on the energies between states and tops by a mean 0.02 eV (1% of their mean size) and at most 0.14 eV, in 122 cases, and in r²SCAN+rVV10 by a mean 0.02 eV (1% of their mean size) and at most 0.15 eV, in 122 cases. It didn't repeat the formation energies.", "On lattice sites, a larger slab moved those differences in rev-vdW-DF2 by a mean 0.11 eV (13% of their mean size) and at most 0.53 eV, in 18 cases, and the formation energies by a mean 0.09 eV (5% of their mean size) and at most 0.59 eV, in 20 cases.", "Between the atoms, a larger slab moved those differences in rev-vdW-DF2 by a mean 0.08 eV (4% of their mean size) and at most 0.37 eV, in 9 cases, and the formation energies by a mean 0.05 eV (4% of their mean size) and at most 0.20 eV, in 9 cases.", "With three times the starts, on the same potential, 1 of 119 states and 1 of 15 tops were new or over 0.05 eV lower."], "states": {"on the face": {"formation_energy_eV": {"from": "CH4 less 2 H2, in the gas", "rev-vdW-DF2": 2.49, "RPBE": 2.8, "BEEF-vdW": 2.63, "r²SCAN+rVV10": 2.63, "range": "0.31 eV, 12% of their mean size", "signs": "agree"}, "in_rev-vdW-DF2": {"depth_Å": -0.8, "height_over_the_clean_face's_outermost_atoms_Å": 0.42, "nearest_neighbours_Å": {"Ni": [1.8, 1.8, 2.03], "Si": [2.01]}, "bader_charge_e": -0.91, "largest_move_of_a_film_atom_Å": 0.47, "strain_energy_of_the_film_without_its_guests_on_the_structures_mesh_eV": 0.35, "wavenumbers_cm-1": "303 445 732", "it_and_its_neighbours_Å": "C 0.00 0.00 0.42; Ni 0.79 -1.57 0.03; Ni -0.85 1.54 0.03; Si 1.21 0.64 -1.04; Ni -0.95 -0.50 -1.30"}}, "shallow": {"formation_energy_eV": {"from": "CH4 less 2 H2, in the gas", "rev-vdW-DF2": 2.84, "RPBE": 3.35, "BEEF-vdW": 3.1, "r²SCAN+rVV10": 3.08, "range": "0.51 eV, 16% of their mean size", "signs": "agree"}, "energy_over_that_on_the_face_eV": {"rev-vdW-DF2": 0.35, "RPBE": 0.54, "BEEF-vdW": 0.48, "r²SCAN+rVV10": 0.45, "range": "0.19 eV, 42% of their mean size", "signs": "agree"}, "in_rev-vdW-DF2": {"depth_Å": 0.98, "height_over_the_clean_face's_outermost_atoms_Å": -1.69, "nearest_neighbours_Å": {"Ni": [1.93, 2.04, 2.05, 2.06, 2.16, 2.16], "Si": [2.01]}, "bader_charge_e": -1.05, "largest_move_of_a_film_atom_Å": 0.79, "strain_energy_of_the_film_without_its_guests_on_the_structures_mesh_eV": 0.57, "wavenumbers_cm-1": "333 386 509", "it_and_its_neighbours_Å": "C 0.00 0.00 -1.69; Ni 1.69 0.89 -1.98; Si -0.77 -0.41 0.12; Ni -0.17 1.76 -0.66; Ni 1.35 -1.14 -0.66; Ni -0.01 -0.01 -3.74; Ni -0.17 -2.05 -2.35; Ni -1.79 1.02 -2.35"}}, "deep": {"formation_energy_eV": {"from": "CH4 less 2 H2, in the gas", "rev-vdW-DF2": 3.68, "RPBE": 4.07, "BEEF-vdW": 3.85, "r²SCAN+rVV10": 4.08, "range": "0.40 eV, 10% of their mean size", "signs": "agree"}, "energy_over_that_on_the_face_eV": {"rev-vdW-DF2": 1.19, "RPBE": 1.27, "BEEF-vdW": 1.22, "r²SCAN+rVV10": 1.45, "range": "0.26 eV, 20% of their mean size", "signs": "agree"}, "in_rev-vdW-DF2": {"depth_Å": 3.66, "height_over_the_clean_face's_outermost_atoms_Å": -4.54, "nearest_neighbours_Å": {"Si": [1.84, 1.84], "Ni": [1.91, 1.92, 2.01, 2.01]}, "bader_charge_e": -1.74, "largest_move_of_a_film_atom_Å": 0.29, "strain_energy_of_the_film_without_its_guests_on_the_structures_mesh_eV": 0.72, "wavenumbers_cm-1": "479 644 778", "it_and_its_neighbours_Å": "C 0.00 0.00 -4.54; Si 0.39 1.29 -3.28; Si -0.32 -1.35 -5.75; Ni -1.89 0.11 -4.34; Ni 1.89 -0.22 -4.79; Ni -0.05 1.00 -6.28; Ni 0.04 -1.10 -2.85"}}}, "barriers": {"rates": "By transition-state theory for one atom, at kT/h over the highest in free energy of the top and the two states, with no tunnelling or count of equivalent paths. Only that atom vibrates, harmonically and as in rev-vdW-DF2, with modes under 50 cm⁻¹ raised to that. At a top it has the two modes across its own motion.", "°C": [200, 300, 400], "from the face to the shallow state": {"route": "PET-MAD's route has 2 saddles, of which DFT tried the highest 2. DFT tried the tops of 2 routes.", "inward": {"rev-vdW-DF2_zero_point_change_to_the_top_eV": -0.03, "rev-vdW-DF2_prefactor_at_300_°C_per_s": "6.8e+12"}, "top_in_rev-vdW-DF2": {"height_over_the_clean_face's_outermost_atoms_Å": 0.28, "nearest_neighbours_Å": {"Ni": [1.88, 1.88], "Si": [1.91]}, "bader_charge_e": -1.04, "largest_move_of_a_film_atom_Å": 0.79, "strain_energy_of_the_film_without_its_guests_on_the_structures_mesh_eV": 0.89, "wavenumbers_cm-1": "502 527", "it_and_its_neighbours_Å": "C 0.00 0.00 0.28; Ni -0.31 1.71 -0.43; Ni 1.24 -1.22 -0.43; Si -0.85 -0.45 -1.38"}, "minima_on_its_two_sides_in_rev-vdW-DF2": {"outer": {"is": "on the face", "depth_Å": -0.98, "eV_against_the_top_on_the_structures_mesh": -0.45}, "inner": {"is": "on the face", "depth_Å": -0.73, "eV_against_the_top_on_the_structures_mesh": -0.58}}}, "from the shallow state to the deep state": {"route": "PET-MAD's route has 10 saddles, of which DFT tried the highest 4. DFT tried the tops of 3 routes.", "inward": {"barrier_eV": {"rev-vdW-DF2": 1.58, "RPBE": 1.31, "BEEF-vdW": 1.4, "r²SCAN+rVV10": 1.7, "range": "0.39 eV, 26% of their mean size"}, "rev-vdW-DF2_zero_point_change_to_the_top_eV": 0.0, "rev-vdW-DF2_prefactor_at_300_°C_per_s": "4.8e+12", "log10_rate_constant_per_s": {"rev-vdW-DF2": [-4.2, -1.2, 0.8], "RPBE": [-1.3, 1.2, 2.9], "BEEF-vdW": [-2.3, 0.3, 2.2], "r²SCAN+rVV10": [-5.4, -2.3, 0.0], "range": [4.1, 3.5, 2.9]}}, "outward": {"barrier_eV": {"rev-vdW-DF2": 0.74, "RPBE": 0.58, "BEEF-vdW": 0.65, "r²SCAN+rVV10": 0.7, "range": "0.16 eV, 24% of their mean size"}, "rev-vdW-DF2_zero_point_change_to_the_top_eV": -0.04, "rev-vdW-DF2_prefactor_at_300_°C_per_s": "9.1e+12", "log10_rate_constant_per_s": {"rev-vdW-DF2": [5.5, 6.8, 7.8], "RPBE": [7.1, 8.2, 8.9], "BEEF-vdW": [6.3, 7.5, 8.4], "r²SCAN+rVV10": [5.9, 7.1, 8.0], "range": [1.6, 1.4, 1.1]}}, "top_in_rev-vdW-DF2": {"depth_Å": 1.97, "height_over_the_clean_face's_outermost_atoms_Å": -2.52, "nearest_neighbours_Å": {"Si": [1.81, 2.24], "Ni": [1.83, 1.91, 1.92]}, "bader_charge_e": -1.3, "largest_move_of_a_film_atom_Å": 1.96, "strain_energy_of_the_film_without_its_guests_on_the_structures_mesh_eV": 2.03, "wavenumbers_cm-1": "522 781", "it_and_its_neighbours_Å": "C 0.00 0.00 -2.52; Si -1.45 -0.76 -1.74; Ni 1.13 0.60 -3.83; Ni -0.68 1.79 -2.41; Ni 1.09 -1.57 -2.41; Si 0.90 0.47 -0.53"}, "minima_on_its_two_sides_in_rev-vdW-DF2": {"outer": {"is": "with one of the film's atoms moved by over 1.5 Å", "depth_Å": 1.74, "eV_against_the_top_on_the_structures_mesh": -0.51}, "inner": {"is": "with one of the film's atoms moved by over 1.5 Å", "depth_Å": 2.73, "eV_against_the_top_on_the_structures_mesh": -0.66}}}}, "doubts": ["Some of these results are doubtful; see the notes after them."], "notes_on_the_results": {"doubts": ["The clean slab may be a magnet, as its test with spin gave no usable energy.", "The top before the shallow state has a minimum on its inner side that lies 0.14 eV under that side's state, so the barrier from there is that much higher."]}, "run_times": ["rev-vdW-DF2 single points on a crystal at several volumes in VASP (12 atoms): 1,033 s on 16 vCPUs (AMD EPYC).", "RPBE single points on a crystal at several volumes in VASP (12 atoms): 621 s on 16 vCPUs (AMD EPYC).", "BEEF-vdW single points on a crystal at several volumes in VASP (12 atoms): 1,097 s on 16 vCPUs (AMD EPYC).", "r²SCAN+rVV10 single points on a crystal at several volumes in VASP (12 atoms): 1,146 s on 16 vCPUs (AMD EPYC).", "a search with the learned potential PET-MAD, 6 runs (60 to 61 atoms): 17 to 5,667 s each on 16 vCPUs (AMD EPYC, Intel Xeon).", "rev-vdW-DF2 relaxation of a slab in VASP, with the learned potential PET-MAD choosing the steps, 16 runs (60 to 61 atoms): 413 to 1,276 s each on 16 vCPUs (AMD EPYC, Intel Xeon).", "rev-vdW-DF2 single point on a slab in VASP, with Bader's charges by critic2, 6 runs (60 to 61 atoms): 460 to 731 s each on 16 vCPUs (AMD EPYC, Intel Xeon).", "RPBE, BEEF-vdW and r²SCAN+rVV10 single points on a slab in VASP, 6 runs (60 to 61 atoms): 1,995 to 5,139 s each on 16 vCPUs (AMD EPYC, Intel Xeon).", "rev-vdW-DF2 test for spin in VASP (60 atoms): 5,848 s on 16 vCPUs (AMD EPYC).", "rev-vdW-DF2 test for spin, force constants of a guest, and single point without it in VASP, 5 runs (61 atoms): 6,287 to 20,658 s each on 16 vCPUs (AMD EPYC, Intel Xeon).", "rev-vdW-DF2 search for a saddle in VASP, with the learned potential PET-MAD choosing the steps, 9 runs (61 atoms): 1,108 to 2,277 s each on 16 vCPUs (AMD EPYC, Intel Xeon).", "rev-vdW-DF2 relaxations from a saddle's two sides in VASP, with the learned potential PET-MAD choosing the steps, 2 runs (61 atoms): 3,018 to 4,798 s each on 16 vCPUs (AMD EPYC).", "rev-vdW-DF2 band between two minima in VASP, with the learned potential PET-MAD choosing the steps, 3 runs (61 atoms): 2,173 to 7,766 s each on 32 vCPUs (AMD EPYC).", "rev-vdW-DF2 relaxation of a molecule, and its single points in four functionals, in VASP, 2 runs (2 to 5 atoms): 132 to 153 s each on 16 vCPUs (AMD EPYC)."]}